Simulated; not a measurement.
{"formula": "AlPS4", "space_group": "I222", "property": "Seebeck coefficient against doping and temperature", "of": {"carriers": "holes"}, "method": {"name": "Boltzmann equation at a constant relaxation time, on HSE06's bands with spin–orbit coupling, as our own script fitted them to its levels and r²SCAN's", "program": "The DFT code and BoltzTraP2 26.3.1", "known_error": "In our only tests with gaps over 1 eV in r²SCAN, on three oxides and TiCoSb, whose gaps reach 2.2 eV, it fell short of all 14 measured coefficients, typically by a third."}, "notes": ["BoltzTraP2 interpolated the bands from 192 k-points that symmetry leaves distinct, and misses further points near the edges by about 1 meV.", "Each mass is that of one parabolic band with as many holes and the same conductivity or Seebeck coefficient.", "The values without an axis are for grains of all orientations side by side.", "While one sign of carrier conducts, the coefficient depends on how the relaxation time changes with energy, and not on its length. The second set of values has scattering in proportion to the density of states, which in doped crystals missed measurements by more, nearly always falling short, and sometimes had the wrong sign.", "The highest power factor is sought among the dopings of 10¹⁷ to 10²¹ per cm³ that give the coefficient the carriers' own sign, and leave the Fermi level within 0.5 eV of the gap.", "Doping only moves the Fermi level in the static crystal's bands, which is crude at 10²¹ per cm³. Phonon drag and polarons are left out, and whether the crystal can be so doped or so heated isn't calculated.", "The remaining notes are on the crystal's structure and ground state.", "The gap in r²SCAN+rVV10 is typically 20 to 30% too narrow, by our tests."], "values": {"net_doping_per_cm3": [1e+18, 1e+19, 1e+20, 1e+21], "seebeck_coefficient_microvolt_per_K": {"300 K": [636, 439, 247, 88], "600 K": [724, 525, 329, 142], "900 K": [763, 565, 367, 172]}, "seebeck_coefficient_with_scattering_by_density_of_states_microvolt_per_K": {"300 K": [570, 374, 188, 64], "600 K": [675, 477, 282, 112], "900 K": [726, 528, 331, 144]}, "seebeck_coefficient_by_axis_microvolt_per_K": {"a": {"300 K": [646, 448, 256, 94], "600 K": [730, 532, 335, 145], "900 K": [764, 566, 368, 170]}, "b": {"300 K": [639, 441, 249, 88], "600 K": [724, 526, 329, 142], "900 K": [764, 565, 367, 173]}, "c": {"300 K": [608, 411, 217, 68], "600 K": [702, 504, 308, 138], "900 K": [758, 560, 363, 178]}}, "conductivity_over_relaxation_time_1e18_per_ohm_m_s": {"300 K": [0.015, 0.14, 1.4, 12], "600 K": [0.013, 0.13, 1.2, 11], "900 K": [0.011, 0.11, 1.1, 10]}, "conductivity_over_relaxation_time_by_axis_1e18_per_ohm_m_s": {"a": {"300 K": [0.017, 0.17, 1.7, 16], "600 K": [0.016, 0.16, 1.6, 15], "900 K": [0.014, 0.14, 1.4, 13]}, "b": {"300 K": [0.02, 0.19, 1.9, 17], "600 K": [0.017, 0.17, 1.7, 16], "900 K": [0.015, 0.15, 1.5, 14]}, "c": {"300 K": [0.0071, 0.071, 0.67, 4.1], "600 K": [0.005, 0.049, 0.48, 3.9], "900 K": [0.0041, 0.041, 0.41, 3.6]}}, "fermi_level_below_the_valence_band_top_eV": {"300 K": [-0.12, -0.06, 0.0, 0.11], "600 K": [-0.31, -0.19, -0.07, 0.09], "900 K": [-0.52, -0.34, -0.15, 0.05]}, "conductivity_mass_in_electron_masses": {"300 K": [1.9, 1.9, 2.0, 2.3], "600 K": [2.2, 2.2, 2.3, 2.5], "900 K": [2.5, 2.5, 2.5, 2.7]}, "seebeck_mass_in_electron_masses": {"300 K": [3.0, 3.0, 3.1, 3.1], "600 K": [3.0, 3.0, 3.0, 2.8], "900 K": [2.7, 2.7, 2.7, 2.5]}, "highest_power_factor_over_relaxation_time_1e10_W_per_m_K2_s": {"300 K": 11, "600 K": 24, "900 K": 31}, "doping_at_that_power_factor_per_cm3": {"300 K": 4e+20, "600 K": 7e+20, "900 K": 9e+20}, "seebeck_coefficient_at_that_power_factor_microvolt_per_K": {"300 K": 142, "600 K": 166, "900 K": 179}, "gap_of_these_bands_eV": 3.55}, "structure": {"cell": {"a": 5.652, "b": 5.681, "c": 9.124}, "sites": [["Al", "2a", 0, 0, 0], ["P", "2b", 0.5, 0, 0], ["S", "8k", 0.2233, 0.2941, 0.3765]], "relaxed_in": "r²SCAN+rVV10", "starting_structure": "a calculated one from the Materials Project"}, "ground_state": {"method": "r²SCAN+rVV10", "program": "dft", "energy_above_hull_meV_per_atom": 10, "magnetic_order": "none"}, "notes_on_the_results": {"notes": ["The bands are r²SCAN's, corrected by a fit to HSE06's own levels at 59 k-points. Near the edges the fit misses a point that is left out of it by about 1 meV, on average.", "The bands have a gap of 3.55 eV, against a gap of 2.78 eV in r²SCAN with spin–orbit coupling.", "Within 0.3 eV of their top, the valence bands have maxima at a point near k = (0, 0.58, 0.01) (2 valleys). Here k is in the reciprocal axes of the conventional cell. Valleys with a barrier of under 15 meV between them count as one.", "The remaining notes are on the crystal's structure and ground state.", "The crystal lies 10 meV per atom above another structure of this formula, one built by analogy with a form of GaPS₄, in space group P2_1/c."]}, "run_times": {"this_property": ["r²SCAN single point, 2 runs (6 atoms): 5 s (72 k-points) and 7 s (245 k-points) on 4 vCPUs (AMD EPYC).", "r²SCAN single point with band energies, 3 runs (6 atoms, 72 k-points): from 6 s (bands at 20 k-points) to 8 s (bands at 74 k-points) on 4 vCPUs (AMD EPYC), summing to 20 s.", "r²SCAN+SOC single point with band energies, 3 runs (6 atoms, 72 k-points): from 8 s (bands at 48 k-points) to 18 s (bands at 153 k-points) on 16 vCPUs (AMD EPYC), summing to 34 s.", "r²SCAN+SOC single point with band energies (6 atoms, 72 k-points, bands at 11 k-points): 12 s on 4 vCPUs (AMD EPYC).", "Gaussian-process model of a hybrid's correction to the bands, 3 runs: 1 to 2 s each on 4 vCPUs (AMD EPYC), summing to 4 s.", "HSE06+SOC single point with band energies, 2 runs (6 atoms, 32 k-points, light settings): 40 s (bands at 20 k-points) and 47 s (bands at 28 k-points) on 16 vCPUs (AMD EPYC).", "BoltzTraP2, band interpolation and Boltzmann transport (6 atoms, 12 bands, 192 irreducible k-points): 6 s on 4 vCPUs (AMD EPYC).", "BoltzTraP2, band interpolation and search for valleys (6 atoms, 12 bands, 192 irreducible k-points): 3 s on 4 vCPUs (AMD EPYC).", "Together these used 36 vCPU-minutes."]}}